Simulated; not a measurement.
{"formula": "Fr2Tl3Br5", "space_group": "C2/m", "property": "band gap", "method": {"name": "HSE06, without phonons or spin–orbit coupling, but for the values that name the coupling", "program": "dft", "known_error": "In our tests on ten halides of Tl or Pb, HSE06 without spin–orbit coupling missed the measured gap by 0.3 eV on average, either way."}, "notes": ["HSE06's band edges were sought on its k-mesh, at points where the ground state's bands lie at or near their edges, and where its own levels pointed to a narrower gap. So a place that symmetry doesn't fix is usually taken from those bands, and is only rough.", "The change that spin–orbit coupling makes to the gap is from HSE06 made self-consistent with it.", "In our tests on five halides of Tl or Pb, HSE06's gap with the coupling was 0.4 to 1.0 eV narrower than the measured one.", "Coordinates of k are in the reciprocal axes of the conventional cell.", "The remaining notes are on the crystal's structure and ground state.", "Nearly all the compounds of Fr from which the hull is built are copies of like elements' compounds, so a missing competing phase is likelier than usual."], "values": {"band_gap_eV": 3.61, "gap_type": "indirect, but nearly direct", "valence_top_at": "near k = (0.03, 0.26, 0.48)", "conduction_bottom_at": "zone-boundary point k = (0.5, 0.5, 0)", "least_direct_gap_eV": 3.62, "least_direct_gap_at": "zone-boundary point k = (0.5, 0.5, 0)", "band_gap_with_spin_orbit_eV": 3.42, "least_direct_gap_with_spin_orbit_eV": 3.43}, "structure": {"cell": {"a": 17.574, "b": 4.709, "c": 12.447, "beta": 126.47}, "sites": [["Fr", "4i", 0.1681, 0, 0.7667], ["Tl", "2a", 0, 0, 0], ["Tl", "4i", 0.3862, 0, 0.6286], ["Br", "2d", 0, 0.5, 0.5], ["Br", "4i", 0.203, 0, 0.3045], ["Br", "4i", 0.4085, 0, 0.0821]], "relaxed_in": "r²SCAN+rVV10", "starting_structure": "a guess, made by putting other elements into another crystal's structure, with its cell estimated from like compounds, by learned potentials and a fit to DFT's volumes"}, "ground_state": {"method": "r²SCAN+rVV10", "program": "dft", "energy_above_hull_meV_per_atom": 55, "band_gap_eV": 3.04, "band_gap_with_spin_orbit_eV": 2.86, "magnetic_order": "none"}, "run_times": {"this_property": ["HSE06 single point with band energies (10 atoms, 24 k-points, bands at 5 k-points): 20 s on 32 vCPUs (Intel Xeon).", "HSE06 single point with band energies (10 atoms, 16 k-points, bands at 2 k-points): 17 s on 16 vCPUs (Intel Xeon).", "HSE06+SOC single point with band energies (10 atoms, 16 k-points, bands at 2 k-points): 9.9 min on 32 vCPUs (Intel Xeon).", "Together these used 5.6 vCPU-hours."]}}